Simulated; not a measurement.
{"formula": "Ti5NbIn6", "space_group": "Immm", "property": "magnetic moments under pressure", "method": {"name": "r²SCAN, from cells of slightly less and more volume with the shape and atoms relaxed, at 0 K", "program": "dft", "known_error": "In our tests of r²SCAN on three strongly magnetic metals, the net moment's fall with pressure was within 12% of the measured one in two of them, but three times too small in YFe₂, and in 29 crystals whose d ln m/d ln V was 1 or more, another meta-GGA found no magnetic order in half, and typically differed by a factor of two in the rest."}, "notes": ["The remaining notes are on the crystal's structure and ground state.", "r²SCAN can give a metal moments that are too large, or that the real one lacks, and can choose the wrong order."], "values": {"log_moment_slope_with_log_volume": 4.27, "hydrostatic_bulk_modulus_GPa": 98.9}, "structure": {"cell": {"a": 4.2, "b": 8.698, "c": 12.598}, "sites": [["Ti", "2a", 0, 0, 0], ["Ti", "4i", 0, 0, 0.3354], ["Ti", "4j", 0.5, 0, 0.1676], ["Nb", "2d", 0.5, 0, 0.5], ["In", "4h", 0, 0.2522, 0.5], ["In", "8l", 0, 0.2486, 0.167]], "relaxed_in": "r²SCAN", "starting_structure": "a calculated one from the Alexandria database"}, "ground_state": {"method": "r²SCAN", "program": "dft", "energy_above_hull_meV_per_atom": 7, "magnetic_order": "antiferromagnetic"}, "notes_on_the_results": {"notes": ["With 2% less and more volume (steps of 0.02 in ln V), and the shape and atoms relaxed, in the same magnetic order, the pressure changes by +2.07 and −1.89 GPa, which is a bulk modulus of 98.9 GPa. Each 1% of volume changes a by 0.29%, b by 0.40% and c by 0.31%.", "The integral of the spin density's size, which is 0.44 μB per atom, changes by −8.90% when squeezed and by +8.18% when stretched, so d ln m/d ln V is 4.27."]}, "run_times": {"this_property": ["r²SCAN relaxation in a fixed cell, 6 runs (24 atoms, 192 k-points, spin-polarised): from 46 s to 1.9 min (both of those: 3 steps) on 16 vCPUs, summing to 8.3 min."]}}